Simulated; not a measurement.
{"formula": "Ho7FeI12", "space_group": "R-3", "property": "electric field gradients and quadrupole couplings", "method": {"name": "r²SCAN+rVV10", "program": "our DFT code", "known_error": "In our tests on 74 crystals, none a known magnet or with a U, 83 quadrupole couplings lay typically 10% from the measured ones, but small ones can be far off, and in four salts with nearly degenerate d orbitals Fe's Mössbauer splittings were mostly 1.6 to 3 times too large."}, "notes": ["The gradients are for atoms at rest. Vzz is the tensor's principal value of largest size. A coupling is the size of eQVzz/h, for the isotope's tabulated quadrupole moment Q (Stone, IAEA, INDC(NDS)-0833, 2021). A site's number counts its element's sites in the structure's order.", "Spin–orbit coupling is left out, which can move the gradients at and beside I. In our tests it moved some heavy elements' by next to nothing, and Bi's in Bi₂Se₃ by over half.", "Any hyperfine field from the 4f moments of Ho is left out.", "The remaining notes are on the crystal's structure and ground state.", "Ho is calculated as trivalent, with its 4f electrons held in the core, so their moment and levels are left out. Its PAW file is pslibrary's, regenerated with an added f projector that was set by agreement with VASP.", "The ground state leaves out spin–orbit coupling, which may narrow or close its gap.", "Without a U, the gap in r²SCAN+rVV10 of a compound with moments on an open d shell can be several times too narrow.", "r²SCAN+rVV10 can choose the wrong magnetic order, or give one to a crystal that really has none."], "caution": "Some of these results are doubtful; see the notes after them.", "values": {"sites": {"Ho1": {"Vzz_1e21_V_per_m2": null}, "Ho2": {"Vzz_1e21_V_per_m2": null}, "Fe": {"Vzz_1e21_V_per_m2": 9.39, "asymmetry": 0.08}, "I1": {"Vzz_1e21_V_per_m2": 16.7, "asymmetry": 0.94, "isotope": "127I", "quadrupole_coupling_size_MHz": 278, "highest_NQR_line_MHz": 74.1}, "I2": {"Vzz_1e21_V_per_m2": -7.85, "asymmetry": 0.52, "Vzz_axis": "at right angles to c", "isotope": "127I", "quadrupole_coupling_size_MHz": 131, "highest_NQR_line_MHz": 37.4}}}, "structure": {"cell": {"a": 15.264, "c": 10.596}, "sites": [["Ho", "3a", 0, 0, 0], ["Ho", "18f", 0.0432, 0.1559, 0.3645], ["Fe", "3b", 0, 0, 0.5], ["I", "18f", 0.0168, 0.587, 0.1609], ["I", "18f", 0.0508, 0.1809, 0.8379]], "relaxed_in": "r²SCAN+rVV10", "starting_structure": "a measured one from the Crystallography Open Database"}, "ground_state": {"method": "r²SCAN+rVV10", "program": "our DFT code", "energy_above_hull_meV_per_atom": 0, "magnetic_order_without_4f_moments": "ferrimagnetic", "kind_of_order_is_decided_in_this_method": false}, "notes_on_the_results": {"notes": ["In 10²¹ V/m², Vzz comes out as +1.39 (asymmetry 0.97) at Ho1 and −11.4 (asymmetry 0.46) at Ho2. That isn't given as a value, since the 4f electrons are frozen as a round shell, which leaves out their own gradient.", "By Löwdin's projections, I1's p orbital along the axis of Vzz holds 1.70 electrons, and the two across it 1.82 each on average; I2's p orbital along the axis of Vzz holds 1.78 electrons, and the two across it 1.73 each on average. These counts move charge from anions to cations, so they compare only between sites with like neighbours, and to about 0.03 electron. In our tests an imbalance of under 0.2 electron followed the gradient poorly.", "The gradients are those of the magnetic state, whose order, uneven filling of the orbitals or slight distortion can give a site a gradient or an asymmetry that the structure's symmetry forbids. Where it makes a site's atoms differ, the largest is given. Vzz runs from ±15.9 to 16.7 at I1, from −7.85 to −6.30 at I2 and from −11.4 to +3.9 at Ho2. An NQR line leaves out the hyperfine field of that order, which would split it.", "Where the asymmetry is near 1, Vzz's sign and axis say little.", "The remaining notes are on the crystal's structure and ground state.", "The magnetic order is undecided, since an order that lay near or below parallel spins in rougher runs has no final run on this structure.", "A distortion to a lower symmetry strains the crystal by up to 0.4% and shifts atoms by up to 0.07 Å, which is averaged out in the structure that is given."]}, "run_times": {"this_property": ["Our DFT code, r²SCAN+rVV10 single point with electric field gradients (40 atoms, 80 k-points, spin-polarised): 11 min on 32 vCPUs (AMD EPYC).", "Our DFT code, r²SCAN+rVV10 single point (40 atoms, 80 k-points, spin-polarised): 16 min on 32 vCPUs (AMD EPYC).", "Together these used 14 vCPU-hours."]}}